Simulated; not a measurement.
{"formula": "Sc2P3N7", "space_group": "P-42_1m", "property": "relaxed structure and formation energy", "method": {"name": "r²SCAN", "program": "dft", "known_error": "On compounds other than oxides and halides in our tests, it missed measured formation enthalpies by 0.06 eV per atom and volumes by 1.6% on average. Its competing phases and elements may have used any of our builds. Put on one zero, their energies agreed within 0.13 meV per atom in nine of ten, but about one magnetic run in fifty ended in another state."}, "notes": ["A learned potential took the relaxation's first steps, and DFT finished it. No distortion of lower symmetry was looked for, except any that an order of spins or orbitals brings, so the crystal may be unstable against one.", "The hull is built from a list of measured and predicted phases of these elements, in the same method. Most of those were relaxed by a learned potential and then loosely by DFT, which in a few left the potential's cell as it was.", "In our tests the cohesive energies of 22 transition metals missed by 0.4 eV per atom on average, and a compound carries its elements' errors in proportion.", "A label such as P1 counts that element's sites, in the structure's order.", "The formation energy is relative to hcp Sc (ferromagnetic in r²SCAN, unlike the real metal; the moments lower that metal by about 40 meV per Sc atom), black P (measured enthalpies usually start from red P or else from white P, which lies higher) and N₂ molecules.", "Our list of phases has no other structure of this formula, so none was compared.", "The gap in r²SCAN is typically 20 to 30% too narrow, by our tests."], "structure": {"cell": {"a": 7.218, "c": 4.793}, "sites": [["Sc", "4e", 0.1567, 0.6567, 0.4794], ["P", "2a", 0, 0, 0], ["P", "4e", 0.3562, 0.8562, 0.0384], ["N", "2c", 0, 0.5, 0.8105], ["N", "4e", 0.359, 0.859, 0.7095], ["N", "8f", 0.0901, 0.1597, 0.801]], "relaxed_in": "r²SCAN", "before_relaxation": {"source": "a guess, made by putting other elements into another crystal's structure, and relaxing or resizing it with learned potentials", "space_group": "P-42_1m", "cell": {"a": 7.216, "c": 4.801}, "sites": [["Sc", "4e", 0.1551, 0.6551, 0.4772], ["P", "2a", 0, 0, 0], ["P", "4e", 0.3558, 0.8558, 0.0375], ["N", "2c", 0, 0.5, 0.811], ["N", "4e", 0.3578, 0.8578, 0.7082], ["N", "8f", 0.091, 0.1593, 0.8012]]}}, "values": {"formation_energy_eV_per_atom": -1.22, "energy_above_hull_meV_per_atom": 0, "cohesive_energy_eV_per_atom": 5.53, "band_gap_eV": 3.21, "gap_is_direct": false, "least_direct_gap_eV": 3.6, "density_g_per_cm3": 3.74, "volume_Å3_per_atom": 10.4, "magnetic_order": "none", "dimensions_of_bonding": 3, "is_polar": false, "nearest_neighbours_Å": {"P–N": 1.58, "Sc–N": 2.25}, "neighbours": {"Sc": "8 N (6 at 2.25 to 2.34 and 2 at 2.70 Å)", "P1": "4 N at 1.63 Å", "P2": "4 N (1 at 1.58, 1 at 1.64 and 2 at 1.66 Å)", "N1": "2 P at 1.64 Å (127° apart) and 2 Sc at 2.25 Å", "N2": "1 P at 1.58 Å and 3 Sc (2 at 2.33 and 1 at 2.34 Å)", "N3": "2 P at 1.63 and 1.66 Å (115° apart) and 2 Sc at 2.27 and 2.70 Å"}, "shortest_distances_of_other_pairs_Å": {"Sc–P": 2.94, "Sc–Sc": 3.2}, "lowest_mixture_of_other_formulas": [{"formula": "P3N5", "space_group": "C2/c", "share_of_atoms": 0.667, "formation_energy_eV_per_atom": -0.421, "structure_is_from": "the Materials Project"}, {"formula": "ScN", "space_group": "Fm-3m", "share_of_atoms": 0.333, "formation_energy_eV_per_atom": -2.18, "structure_is_from": "the Materials Project"}], "energy_above_that_mixture_meV_per_atom": -212}, "notes_on_the_results": {"notes": ["Through its 8 N, Sc shares a face with 1 Sc, edges with 4 Sc and 3 P, and corners with 7 P. Through its 4 N, P1 shares corners with 8 Sc and 4 P (P–N–P 115°). Through its 4 N, P2 shares edges with 3 Sc, and corners with 3 Sc and 3 P (P–N–P 115 to 127°).", "The relaxed crystal is itself among the listed phases, one built by analogy with a form of Ho₂P₃N₇.", "No moments survive from a start with parallel spins.", "The band gap is indirect, from A to Γ. The least direct gap lies at a point near k = (0.32, 0.32, 0.5). Here k is in the reciprocal axes of the conventional cell."]}, "run_times": {"relaxation_and_ground_state": ["The learned potential PET-MAD, first guess at the structure, which DFT may not use (24 atoms): 11 s on 4 vCPUs (Intel Xeon).", "r²SCAN single point, 2 runs (24 atoms): 20 s (144 k-points) and 22 s (48 k-points, spin-polarised) on 4 vCPUs (AMD EPYC).", "r²SCAN relaxation (24 atoms, 48 k-points, 5 steps): 18 s on 4 vCPUs (AMD EPYC).", "r²SCAN single point with band energies (24 atoms, 48 k-points, bands at 33 k-points): 9 s on 16 vCPUs (AMD EPYC).", "r²SCAN single point with band energies, 2 runs (24 atoms, 48 k-points): 12 s (bands at 7 k-points) and 13 s (bands at 13 k-points) on 4 vCPUs (AMD EPYC).", "Together these used 8.8 vCPU-minutes."]}}